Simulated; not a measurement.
{"fragment": "CH3CHOH", "formula": "C2H5O", "covered_by": "Cl*, 6 in the cell, or 6.0 a nm²", "face": "Rh(111)", "about": "Part of a network of reactions for the thermal atomic layer deposition of Rh on itself. The slab was cut from the crystal at rev-vdW-DF2's lattice (a = 3.811 Å), and is 6.6 Å thick, with its lowest 50% of atoms held. In rev-vdW-DF2's tests of this slab with Cl, CO and an adatom, a finer k-mesh than the energies' moved an energy of adsorption by up to 0.01 eV (0.6%), a wider cell (where the site was the same) by 0.04 eV (2.1%), and more held layers by 0.06 eV (3.0%), where the percentages are of those energies' mean size. The clean slab has no moment in rev-vdW-DF2, but r²SCAN+rVV10 has a magnetic state that is 3 meV an atom lower, which isn't used.", "method": "Plane-wave PAW DFT in our DFT code. rev-vdW-DF2 made the structures and vibrations, from starts that learned potentials proposed, and r²SCAN+rVV10, optB88-vdW and RPBE are single points on those structures. optB88-vdW is close kin to rev-vdW-DF2, so their agreement shows little. RPBE has no dispersion, so it binds large fragments too weakly, to the slab and to each other. A star marks what is adsorbed. Energies are electronic, with no zero-point energy unless they say so. PET-MAD ran with D3 dispersion. The slab is Rh64, with its lowest 32 atoms held, in a cell of 1.01 nm² by 25 Å, with a dipole correction. Its k-mesh is 2×2 shifted for structures and 3×3 shifted for energies, which are extrapolated from a Gaussian smearing of 0.2 eV. Each energy had a search for lower electronic states. rev-vdW-DF2's also tested for a magnet, and the other methods have spin only where it found one. In a bond or a structure the slab's atoms are marked (s) and the layer's (l), and z is from the slab's highest atom under the layer alone. Atoms count as bonded within 1.22 times the sum of their covalent radii plus 0.1 Å, and hollows of different stacking aren't told apart. Wavenumbers are with the slab held still, so by the reduced mass the stretch of a bond to one of its atoms is too low, by up to about half where that atom is much the lighter. The layer is held still too, so the stretch of a heavy atom's bond to one of its light atoms can be several times too low. The layer's copies are spectators, and whatever the equation names is added to them. Every structure has that same count, which stay whole on the slab but are arranged anew, and its energy is taken against the layer alone, as its own search arranged it, which needn't be the lowest way. What is added can squeeze the spectators into the rest of a small cell, which can cost more than on a wide face at this coverage. Only a metal atom that is added, bare or in a complex, may bond to spectators, and not if one of its ligands is their like. Any other bond to one counts as another species, and so as another step. Whether such a layer would form, or last at a process's temperature, isn't tested here.", "the_layer_alone_in_rev-vdW-DF2": {"copies_by_their_bonds": {"Cl to 3 Rh": 4, "Cl to 2 Rh": 2}}, "known_errors": ["Against 9 binding energies of H, O and small molecules on Ru, Rh and Ir, derived from measurements, the mean absolute error was 0.33 eV (29% of the mean size) in rev-vdW-DF2, 0.49 (43%) in r²SCAN+rVV10, 0.33 (29%) in optB88-vdW and 0.29 (25%) in RPBE. In rev-vdW-DF2, all of them were too strong. RPBE's error is mostly that of NH₃ and two alkanes, which it binds too weakly or not at all. In rev-vdW-DF2, 7 differences between them of over 0.2 eV (0.61 on average) were 25% off, and 100% had the right sign. So rev-vdW-DF2 missed our pass mark (0.2 eV and 25%, with differences under 50% off and 85% right in sign). Trends between faces are barely tested. No measured case had a halogen, a precursor or a large ligand, or was on Mo or a compound.", "That check is of clean faces. Among spectators only two values were checked, water's binding among O on Ru and CO's barrier to burning among O on Rh (with 0.44 of a layer, against the measured 0.5), and the mean absolute error was 0.18 eV (20% of the mean size) in rev-vdW-DF2, 0.33 (37%) in r²SCAN+rVV10, 0.18 (21%) in optB88-vdW and 0.27 (30%) in RPBE. These are too few for a pass.", "A lower arrangement may exist. A fragment that is no step's reactant has seldom had such a start.", "Of 161 random states and tops on covered faces, a search twice as long from another seed found one lower by over 0.1 eV for 29 (18%), by 1.12 eV at most, and only a higher one for 25. It found one for 1 of the 2 that had none.", "In 14 random cases with no spin in the narrower cells, VASP's r²SCAN+rVV10 gave the saddles' heights over their two ends within 0.008 eV of this program's on average (1.0% of their mean size), and 0.04 eV at worst."], "search": "The learned potential PET-MAD relaxed 72 starts, and then 32 changes to the lowest. Some were set aside, as it bonded to a spectator (12 starts). Another learned potential relaxed the lowest again. DFT relaxed 4 of the proposed structures.", "reaction": "2 CH4(g) + H2O(g) → CH3CHOH* + 2.5 H2(g)", "its_energy_eV": {"covered": {"rev-vdW-DF2": 1.42, "r²SCAN+rVV10": 1.46, "optB88-vdW": 1.3, "RPBE": 2.79, "range": "1.49 eV, 86% of their mean size (0.16 eV without RPBE)", "signs": "agree"}, "clean": {"rev-vdW-DF2": 1.3, "r²SCAN+rVV10": 1.3, "optB88-vdW": 1.25, "RPBE": 2.47}}, "rise_from_the_clean_face_eV": {"rev-vdW-DF2": 0.13, "r²SCAN+rVV10": 0.16, "optB88-vdW": 0.05, "RPBE": 0.32, "range": "0.27 eV, 164% of their mean size (0.11 eV without RPBE)", "signs": "agree"}, "in_rev-vdW-DF2": {"bonded": "C to 1 Rh; O to 1 Rh", "bonded_on_the_clean_face": "C to 1 Rh; O to 1 Rh", "bonds_to_the_slab_Å": {"C5–Rh(s)": [2.11], "O7–Rh(s)": [2.16]}, "own_bonds_Å": {"C1–H2": 1.11, "C1–H3": 1.1, "C1–H4": 1.1, "C1–C5": 1.5, "C5–H6": 1.1, "C5–O7": 1.45, "O7–H8": 1.0}, "bader_charge_e": 0.03, "bader_charges_e": {"C1": 0.02, "H2": 0.02, "H3": 0.02, "H4": 0.04, "C5": 0.31, "H6": 0.06, "O7": -1.02, "H8": 0.58}, "work_function_eV": {"the_layer_alone": 5.45, "with_it": 5.25}, "wavenumbers_cm-1": "115 142 200 208 248 311 420 486 750 791 916 995 1034 1114 1196 1317 1349 1417 1423 2912 2970 3002 3041 3180", "to_the_nearest_spectators_Å": ["H8–Cl(l) 2.14", "H6–Cl(l) 2.66", "H3–Cl(l) 2.67"], "structure_Å": "C1 0.00 0.00 3.15; H2 0.02 0.50 4.14; H3 0.99 -0.43 2.95; H4 -0.72 -0.82 3.20; C5 -0.44 0.99 2.11; H6 -1.45 1.37 2.32; O7 0.39 2.18 2.08; H8 1.32 2.03 2.41; Rh(s) -0.61 0.30 0.12; Rh(s) 0.71 2.58 -0.02; Cl(l) 3.33 2.79 2.35; Cl(l) -4.09 1.35 1.98; Cl(l) 3.41 -0.62 1.83"}, "run_times": ["a search for a fragment's layers with the learned potential PET-MAD (80 atoms): 1,320 s on 16 vCPUs (AMD EPYC).", "anneals by molecular dynamics, and relaxations with a learned potential, and not DFT (70 atoms): 82 s on one shared H100.", "relaxations with a learned potential, and not DFT, 2 runs (70 to 78 atoms): 1 to 2 s each on one shared H100.", "rev-vdW-DF2 relaxation of a slab in our DFT code, 8 runs (70 to 78 atoms): 43 to 134 s each on 16 vCPUs (AMD EPYC).", "rev-vdW-DF2 single point on a slab in our DFT code, with a search for lower electronic states, 4 runs (70 to 78 atoms): 23 to 999 s each on 16 vCPUs (AMD EPYC, Intel Xeon).", "a search for a fragment's poses with the learned potential PET-MAD (72 atoms): 464 s on 16 vCPUs (AMD EPYC).", "a search for a fragment's poses among spectators with the learned potential PET-MAD (78 atoms): 319 s on 16 vCPUs (AMD EPYC).", "r²SCAN+rVV10 single point on a slab in our DFT code, with a search for lower electronic states, 2 runs (70 to 78 atoms): 138 to 211 s each on 16 vCPUs (AMD EPYC).", "optB88-vdW single point on a slab in our DFT code, with a search for lower electronic states, 2 runs (70 to 78 atoms): 42 to 75 s each on 16 vCPUs (AMD EPYC).", "RPBE single point on a slab in our DFT code, with a search for lower electronic states, 2 runs (70 to 78 atoms): 34 to 143 s each on 16 vCPUs (AMD EPYC, Intel Xeon).", "rev-vdW-DF2 force constants of an adsorbate by finite differences in our DFT code, 2 runs (78 atoms): 393 to 1,392 s each on 16 vCPUs (AMD EPYC, Intel Xeon)."]}